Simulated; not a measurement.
{"formula": "Zr4AuC2S", "space_group": "P-6m2", "property": "optical response and colour of a metal", "method": {"name": "r²SCAN", "program": "dft", "known_error": "In our tests on 21 metals, its reflectance near 633 nm missed the measured one by 4 percentage points in the median, but by 19 to 28 in copper, TiN and AuAl₂, and in an earlier test by 38 in VN."}, "notes": ["The spectrum is that of independent particles, without local fields or spin–orbit coupling. The free electrons' damping isn't calculated, but taken as 0.1 eV. The transitions between bands are smeared by 0.1 eV, and their lifetimes, which would smooth peaks and dips, are left out.", "A reflectance is a flat surface's at normal incidence, and the colour is that of its mirror reflection in daylight. They and ε are means over polarisations. The film is free-standing and has that mean ε, and the sunlight is AM1.5G. The sphere is far smaller than the wavelength, and a value for a range is a mean over photon energy.", "These are the figures of the magnetic order that is given, and can change much with that order. The plasma energy and colour can be far off if the moments are false.", "The lowest plasmon is taken as the first energy at which ε₁ rises through zero with an ε₂ under 2, or under 5 if that zero is sharp. The strongest peak of energy loss can lie far higher. Over 8 eV ε₁ often grazes zero, so the plasmon can be many eV wide, and another zero could have counted. Its energy hasn't been tested against measurement."], "caution": "The crystal's structure or ground state is in some doubt; see the notes after the results.", "structure": {"cell": {"a": 3.388, "c": 13.114}, "sites": [["Zr", "2g", 0, 0, 0.3609], ["Zr", "2h", "1/3", "2/3", 0.1697], ["Au", "1a", 0, 0, 0], ["C", "2i", "2/3", "1/3", 0.2652], ["S", "1d", "1/3", "2/3", 0.5]], "relaxed_in": "r²SCAN", "starting_structure": "a calculated one from the Open Quantum Materials Database"}, "values": {"unscreened_plasma_energy_of_free_electrons_eV": 3.18, "least_unscreened_plasma_energy_over_polarisations_eV": 2.17, "polarisation_of_plasmon_and_onset": "across c", "lowest_plasmon_eV": 17.21, "interband_onset_eV": null, "reflectance_percent": {"450 nm": 40, "550 nm": 40, "633 nm": 46, "650 nm": 48}, "permittivity_at_633_nm": {"ε1": -0.61, "ε2": 12}, "interband_ε2": {"0.5 eV": 52, "0.75 eV": 35, "1 eV": 38, "1.25 eV": 35, "1.5 eV": 20, "2 eV": 12, "3 eV": 11, "5 eV": 8.2}, "plasmonic_quality_−ε1/ε2_at_633_nm": 0.05, "colour_CIELAB": {"L*": 70, "a*": 4, "b*": 1, "C*": 4}, "sunlight_absorbed_by_an_opaque_piece_percent": 48, "daylight_through_a_10_nm_film_percent": 38, "width_of_hyperbolic_range_eV": 0.0, "absorption_of_a_small_sphere_in_water_um2_per_um3": {"400 to 700 nm": 17, "700 to 1350 nm": 6.1}, "mean_interband_ε2_from_800_to_2500_nm": 35}, "ground_state": {"method": "r²SCAN", "program": "dft", "energy_above_hull_meV_per_atom": 40, "magnetic_order": "ferromagnetic", "kind_of_order_is_decided_in_this_method": false}, "notes_on_the_results": {"notes": ["The free electrons' plasma energy is 3.18 eV (3.6 across c and 2.2 along c). The plasmon is given for light polarised across c, where the crystal conducts best. That polarisation's ε₁ first rises through zero at 0.72 eV, but with an ε₂ of 38 that is too damped to count as a plasmon. The lowest zero that is sharp, or has little loss, is the plasmon at 17.21 eV.", "Up to 8 eV, the mean ε₂ of the transitions between bands has a local peak of 9.8 at 6.6 eV. For light polarised across c, the ε₂ of the transitions between bands is already over 1 at 0.3 eV, the lowest energy that is looked at, so no onset is given. A clear window, in which it stays under 1 just above the plasmon, is looked for only where the plasmon lies under 5 eV.", "At 633 nm, by axis, ε is −1.8 + 14i across c and 1.8 + 9.2i along c. Depending on the polarisation, it reflects 50% across c and 37% along c, a contrast of 13 points.", "The absorption of a small sphere of it in water has no strong, clear peak between 0.5 and 5 eV, but rises to 48 μm² per μm³ by 5 eV. The sphere's plasmon needs ε₁ near −3.5 and a small ε₂.", "From 1.77 eV to 2.12 eV, ε₁ is negative for one polarisation and positive for another, and that is the widest of several such stretches. But to count as hyperbolic it has to be larger in size than ε₂ in both, and no such range is 0.05 eV wide. Within that stretch it comes nearest at 1.94 eV, where ε is −2.1 + 14i across c and 1.6 + 9.5i along c.", "The remaining notes are on the crystal's structure and ground state.", "The magnetic order is undecided, since the lowest states are too close to rank with confidence. DFT often gives a metal weak moments that the real one lacks, so this one's may not be real.", "Spin–orbit coupling takes the ground state's density of states at the Fermi level from 0.46 to 0.58 per eV per atom."]}, "run_times": {"this_property": ["r²SCAN single point with independent-particle optics (8 atoms, 900 k-points, 102 bands, k·p interpolation between the k-points, spin-polarised): 2.9 min on 4 vCPUs (AMD EPYC)."]}}